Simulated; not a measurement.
{"formula": "Mg17MnAl11", "space_group": "Cm", "property": "altermagnetism and spin splitting", "method": {"name": "r²SCAN", "program": "dft", "known_error": "Its classing of a given order agreed with a second analysis for all 137 antiferromagnets in our tests, so it is as sure as the calculated order and structure."}, "notes": ["In the calculated order, spins are opposed in half of the Mn–Mn pairs at 9.04 Å and in half at 10.43 Å. The real crystal's pattern can be another.", "The remaining notes are on the crystal's structure and ground state.", "r²SCAN can give a metal moments that are too large, or that the real one lacks, and can choose the wrong order."], "values": {"is_altermagnet": false, "largest_spin_moment_within_a_sphere_μB": 3.68}, "structure": {"cell": {"a": 10.453, "b": 14.765, "c": 9.032, "beta": 125.38}, "sites": [["Mg", "2a", 0, 0, 0], ["Mg", "2a", 0.0043, 0, 0.3568], ["Mg", "2a", 0.3222, 0, 0.0688], ["Mg", "2a", 0.3563, 0, 0.7013], ["Mg", "2a", 0.6133, 0, 0.6411], ["Mg", "4b", 0.0208, 0.3015, 0.6704], ["Mg", "4b", 0.0502, 0.3598, 0.3573], ["Mg", "4b", 0.2053, 0.1999, 0.0406], ["Mg", "4b", 0.3344, 0.3303, 0.3589], ["Mg", "4b", 0.3466, 0.3427, 0.7486], ["Mg", "4b", 0.445, 0.158, 0.9537], ["Mn", "2a", 0.8271, 0, 0.5399], ["Al", "2a", 0.6443, 0, 0.184], ["Al", "4b", 0.0008, 0.1829, 0.1687], ["Al", "4b", 0.0954, 0.092, 0.7193], ["Al", "4b", 0.1903, 0.1826, 0.5418], ["Al", "4b", 0.2281, 0.4078, 0.9879], ["Al", "4b", 0.2791, 0.0903, 0.3518]], "relaxed_in": "r²SCAN", "starting_structure": "a calculated one from the Alexandria database"}, "ground_state": {"method": "r²SCAN", "program": "dft", "energy_above_hull_meV_per_atom": 25, "magnetic_order": "antiferromagnetic"}, "notes_on_the_results": {"notes": ["It isn't an altermagnet, since a translation takes one spin's atoms to the other's, which makes the two spins' bands the same at every k-point. None of the orders that were searched is one."]}}